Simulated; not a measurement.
{"formula": "Zn2Ge3O8", "space_group": "C2/m", "property": "vacancy", "of": {"defect": "O vacancy", "site": ["O", "4i", 0.0993, 0, 0.3664], "charge": 0}, "method": {"name": "r²SCAN supercell, relaxed in a fixed cell", "program": "dft", "known_error": "In 25 pure metals the vacancy's energy was 0.3 eV from the measured one on average and up to 1.1 eV off, and O's in twelve oxides 0.8 eV and up to 1.9; no alloy or metallic compound was checked, and of magnetic compounds only two oxides, whose O vacancies were 0.3 and 0.9 eV too high."}, "notes": ["It is in a supercell of 104 atoms that repeats every 11.4 Å.", "In the compound the chemical potential of O is at most its element's, and wherever it is lower, the vacancy costs less by as much.", "Only the neutral defect was calculated, though in a crystal with a gap a charged one may cost less.", "An element's sites are numbered in the order in which the structure lists them.", "The remaining notes are on the crystal's structure and ground state.", "The gap in r²SCAN is typically 20 to 30% too narrow, by our tests."], "caution": "The crystal's structure or ground state is in some doubt; see the notes after the results.", "structure": {"cell": {"a": 9.794, "b": 5.693, "c": 4.926, "beta": 101.47}, "sites": [["Zn", "4i", 0.2929, 0, 0.9027], ["Ge", "2a", 0, 0, 0], ["Ge", "4h", 0, 0.2578, 0.5], ["O", "4i", 0.0993, 0, 0.3664], ["O", "4i", 0.3944, 0, 0.6006], ["O", "8j", 0.1137, 0.2261, 0.8645]], "relaxed_in": "r²SCAN", "starting_structure": "a calculated one from the Alexandria database"}, "values": {"formation_energy_with_its_atom_put_in_its_element_eV": 4.77, "the_same_with_no_atom_moved_eV": 5.0, "element_as": "O₂ molecules", "change_of_net_moment_muB": 0.0}, "ground_state": {"method": "r²SCAN", "program": "dft", "energy_above_hull_meV_per_atom": 34, "magnetic_order": "none"}, "notes_on_the_results": {"notes": ["Of the sites that DFT relaxed, the cheapest is O1.", "Relaxing moves the nearest atoms: 3 Ge by between 0.21 Å inwards and 0.05 Å outwards.", "The crystal's gap in r²SCAN is 2.91 eV, and the vacancy leaves 2.0 electrons in it, about 1.1 eV above the valence band.", "A learned potential (PET-OMat) gave DFT its first guesses, and found no other low minimum by pushing the atoms around this vacancy. Also relaxed: O2, 0.09 eV higher (its largest move is Zn's 0.17 Å and its highest filled level lies about 0.8 eV above the valence band); O3, 0.22 eV higher (its largest move is Ge's 0.74 Å, its shortest new contact is Ge–Zn at 2.69 Å and its highest filled level lies about 0.7 eV above the valence band).", "The remaining notes are on the crystal's structure and ground state.", "Another structure of this formula, one from the Materials Project in space group P4_332, lies 28 meV per atom below the crystal."]}, "run_times": {"this_property": ["The learned potential PET-OMat, relaxations of a supercell with a vacancy (103 atoms, 3 defect positions): 1.7 min on 16 vCPUs (AMD EPYC).", "r²SCAN relaxation in a fixed cell, 7 runs (9 k-points): from 29 s (104 atoms, 5 steps) to 2.9 min (103 atoms, 19 steps) on 16 vCPUs (AMD EPYC), summing to 9.1 min.", "r²SCAN single point, 17 runs (103 atoms): from 17 s (9 k-points) to 72 s (9 k-points, spin-polarised) on 16 vCPUs, summing to 13 min.", "r²SCAN single point, 2 runs (13 atoms): 14 s (72 k-points) and 21 s (128 k-points) on 4 vCPUs (AMD EPYC).", "Together these used 6.4 vCPU-hours.", "Its runs, timed or not, include those on the perfect crystal, but not any shared ones behind its element's energy."]}}